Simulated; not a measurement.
{"formula": "Y2Ni2Ir2P3", "space_group": "I-4m2", "property": "orbital make-up of the electronic states", "method": {"name": "r²SCAN, with Löwdin's projections of the states", "program": "our DFT code", "known_error": "In our tests on 61 crystals, our DFT code and VASP agreed within 0.05 eV on a centre and 1 point on a share nine times in ten, but another choice of orbitals often changes a share by 10 to 60% of itself, and typically moves a centre by 0.1 eV, or by 0.3 for an early metal's d and 0.7 for a metal's p."}, "notes": ["Our DFT code projects the states on free atoms' orbitals, made orthogonal by Löwdin's method, and our own script averages over energy, so counts and shares are approximate.", "A shell's centre is the mean energy of the middle 80% of its filled states, over all its element's atoms, and its marks are the means around their 10% and 90% points. Its count includes its share of the bonds, so a formally empty shell has one too.", "Energies are from the Fermi level, and states are counted down to −12 eV, or −17 for Y 4d and P 3p. A shell may have gaps between its marks, so its centre is a mean and needn't be a level. Weight in a distant band can pull a mark far out, and the centre too.", "Densities of states are of both spins, and are converged to about 5%, except beside narrow peaks and in dips. Those at the Fermi level are averaged over about 0.1 eV, so beside a steep edge they take in its tail.", "The rest of the states lies in shells that aren't named, such as most elements' outer s, or in no orbital, as between the atoms. Most metals' empty p shells aren't projected on, so their neighbours' counts and shares take in part of that weight.", "The d shell of Y is wide enough to take in part of the neighbours' states, so its weight in the filled states and at the Fermi level can be too high.", "These states are calculated without spin–orbit coupling, which would split Ir 5d."], "values": {"filled_shells": {"Y 4d": {"electrons_per_atom": 2.3, "centre_eV": -3.42, "lower_mark_eV": null, "upper_mark_eV": -0.6}, "Ni 3d": {"electrons_per_atom": 8.9, "centre_eV": -2.3, "lower_mark_eV": -4.3, "upper_mark_eV": -1.3}, "Ir 5d": {"electrons_per_atom": 7.8, "centre_eV": -3.7, "lower_mark_eV": -6.5, "upper_mark_eV": -1.4}, "P 3p": {"electrons_per_atom": 3.7, "centre_eV": -5.03, "lower_mark_eV": -7.4, "upper_mark_eV": -1.8}}, "states_at_the_fermi_level_per_eV_per_atom": 0.41, "mean_states_per_eV_per_atom_in_ranges_from_the_fermi_level": {"−1.5 to 0 eV": 0.5, "−0.3 to 0 eV": 0.37, "0 to 0.3 eV": 0.27, "0 to 1.5 eV": 0.35}, "shares_at_the_fermi_level_percent": {"Y 4d": 31, "Ni 3d": 28, "P 3p": 18, "Ir 5d": 14, "the rest": 9}, "states_at_the_fermi_level_per_eV_per_atom_of_its_element": {"Y 4d": 0.58, "Ni 3d": 0.52, "Ir 5d": 0.26, "P 3p": 0.22}}, "structure": {"cell": {"a": 3.956, "c": 18.133}, "sites": [["Y", "4e", 0, 0, 0.1302], ["Ni", "4e", 0, 0, 0.3015], ["Ir", "4f", 0, 0.5, 0.4993], ["P", "2c", 0, 0.5, 0.25], ["P", "4e", 0, 0, 0.4204]], "relaxed_in": "r²SCAN", "starting_structure": "a calculated one, made by putting other elements into a structure from the Materials Project or the Crystallography Open Database and relaxing it with the learned potential PET-OMat"}, "ground_state": {"method": "r²SCAN", "program": "our DFT code", "energy_above_hull_meV_per_atom": 0, "magnetic_order": "none"}, "notes_on_the_results": {"notes": ["Part of Y 4d lies far down, among the s bands, which pull its lower mark down to −9.3 eV, so that isn't given as a value.", "Within 1.5 eV of the Fermi level the density of states, per eV and atom and averaged over about 0.1 eV, is highest (1.04) at −1.20 eV. Within 1.5 eV of the Fermi level it is lowest (0.22) at +0.20 eV."]}, "run_times": {"this_property": ["Our DFT code, r²SCAN single point with density of states (9 atoms, 9×9×9 k-mesh, 17×17×17 k-mesh for the density of states): 40 s on 16 vCPUs (AMD EPYC)."]}}